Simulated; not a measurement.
{"subject": "A step of wet etching: the Si–O bond of Si(OPO(OH)₂)(OSiH₃)₂–OSiH₃, attacked in water by water, helped by H₃PO₄, with 3 further water molecules", "context": "The cluster is a free molecule that stands for one site of SiO₂, with no lattice to hold it. The etchant is met in hot phosphoric acid. Clusters and etchants are crossed systematically, so this needn't be a workable etch, and one step's rate isn't a film's etch rate.", "cluster_smiles": "O=P(O)(O)O[Si:1](O[SiH3])(O[SiH3])[O:2][SiH3]", "etchant_smiles": "[OH2:3].OP(O)(O)=O", "numbered_atoms": "1 is the centre, 2 leaves it, and 3 or an atom like it attacks. Protons on N, O, S and halogens are free to move, so the names are of the starting forms.", "total_charge": 0, "method": {"search": "A learned potential (OrbMol-v2), with a correction for the solvent that we fitted to DFT, searched at random for the complexes, intermediates and saddles, with protons passing directly or by way of the other molecules. It kept only paths on which the named etchant breaks the named bond, though a water may bind the centre too, and which leave the cluster's other bonds whole. So an attack by another of the molecules, on another bond or on a capping group may be faster. Most of that search ran on a quicker network that we taught to copy the potential, which then refined the lowest. All structures are closed shells, so no path by way of radicals, or of the solid's own electrons and holes, was searched.", "structures_and_vibrations": "B3LYP-D4 in PySCF, in a C-PCM continuum of water with SMD's radii (but at least 2 Å for metals), then converged the lowest candidates, followed each saddle downhill to both its ends by relaxations in short steps, and gave the vibrations, by differences of its forces. Its basis is def2-SVP on H to F, and def2-TZVP on heavier atoms without the main groups' f functions, with diffuse functions on N, chalcogens and halogens. Every structure, vibration and energy here is from DFT or beyond. ", "energies": "Final energies are single points by PySCF, in the def2-TZVPD basis with density fitting, in SMD's continuum of water at 25 °C, with SMD18's radii for Br and I and at least 2 Å for each metal. Elements past Kr have def2's scalar-relativistic core potentials, and there is no other relativity, no spin–orbit coupling and no counterpoise correction. The second continuum is C-PCM, with 1.2 times the van der Waals radii (1.32 Å for H, and at least 2.4 Å for metals) and no surface tensions. The values in a vacuum are on the same structures. There most ions with two or more negative charges don't bind their last electrons, which only the basis holds in. CCSD(T) is a composite estimate of its basis limit in a vacuum, with ωB97M-V's solvation energy added: Hartree–Fock in quadruple zeta, MP2's correlation extrapolated from triple and quadruple zeta (both by PySCF), and Psi4's DLPNO-CCSD(T) less its local MP2 in triple zeta, with its normal cut-offs, but for a tight one on pairs and looser ones on triples. The bases are jun-cc-pV(n+d)Z for H, B to F and Al to Cl, cc-pwCVnZ for the d block, and aug-cc-pwCVnZ less its highest diffuse shell for the heavier p block, with core potentials from Cu on. The d block's outer cores and the heavier p block's d shells are correlated, and other cores are frozen. On 14 small reactions of ours, the local approximation was 0.014 eV (0.6% of their mean size) from canonical CCSD(T) on average, and at most 0.04 eV (3%), and bound every complex a little too weakly.", "charges_and_bond_orders": "Charges, Wiberg's bond orders (both in intrinsic atomic orbitals) and frontier levels are ωB97M-V's in SMD. Atoms are numbered by their lines in that point's own structure, and angles are in degrees.", "free_energies": "A free energy adds to each method's energy the zero-point and thermal terms of a rigid rotor and harmonic oscillator, with Grimme's free-rotor entropy for soft modes, at 1 mol/L. Each state is the lowest arrangement that was found for it, with no symmetry number or entropy of conformers, so values are for one bond. Changes of conformer and of hydrogen bonds, the moves of protons away from an intermediate's centre or within the reactants' and products' complexes, and a metal's uptake of water are all taken to be fast.", "barriers_and_rates": "The barrier is the largest rise in free energy along the path, from the separate reactants, their complex, or any intermediate that is reached before that rise's top. B3LYP-D4, with estimated thermal terms, judges which minima off the path are so reached. But where such a minimum seemed deep enough to raise the barrier, and its way in lay within about 30 kJ/mol of that top, ωB97M-V at 25 °C settles it for all methods. Every method's barrier is along the path that is lowest by ωB97M-V, which needn't be its own lowest. Rates are Eyring's, with no tunnelling or recrossing. The continuum is that of pure water at 25 °C at every temperature, which is a rough stand-in for a hot or concentrated bath, and its own entropy is counted in the energy. Bringing molecules together costs a gas's entropy here, so a barrier from the separate reactants probably grows too fast with temperature, by roughly 15 kJ/mol in 100 K, and these rates give no reliable activation energy."}, "known_errors": "These calculations missed their check against measurements, in every method. On 31 measured rates of molecules in water, ωB97M-V's barriers are 13 kJ/mol (17%) off on average, which is over a hundredfold in rate. It orders 49 of 53 clearly different pairs of molecules' rates rightly, but its differences are about as far off as the measured ones are large. Against 19 etch rates of Si, Ge and their compounds, each taken as one site's barrier, it's 27 kJ/mol (30%) off, and orders only 16 of 21 clear pairs rightly, so it doesn't predict selectivities. Its 22 activation energies are 30 kJ/mol (51%) too low on average. No molecule tested an oxidation, fluoride's attack on Si, or any bond of Si or Ge but Si–O, and nothing tested HfO₂, ZrO₂, a low-k film or any III–V compound but AlN. For Si–O bonds, ωB97M-V's barriers are 13 kJ/mol (19%) too high on average for four methylsiloxanes with H₃O⁺ and OH⁻, but 30 (30%) too low against six etch rates of silica. Water's own path also runs in such a bath, so a barrier above water's doesn't mean that this etchant slows the step. In our own tests, three new searches in place of the one, with an earlier and less thorough way of following them up, moved 102 barriers by 4 kJ/mol (6%) on average, 13 of them by over 10, and by at most 26. Converging and vibrating the structures again in a triple-zeta basis on every atom moved 21 smaller cases' barriers by 1.2 kJ/mol (1.4%) on average, and by at most 4. The forces leave out the grid's response. Adding it, on a finer grid, moved 34 structures' free energies by 0.3 kJ/mol on average (0.4% of a typical barrier), and by at most 3.", "separate_reactants": {"about": "The zero of every level is the cluster alone at 1 mol/L, and the etchant together with its waters at 1 mol/L, each in the continuum.", "cluster": {"centre": "Si6", "centre's_charge": 1.96, "centre's_neighbours": [{"atoms": "Si6–O11", "group": "O(Si), which leaves", "length_ang": 1.607, "bond_order": 0.76, "charge": -1.01, "hydrogen_bonds_accepted": 0}, {"atoms": "Si6–O5", "group": "O(P)", "length_ang": 1.663, "bond_order": 0.63, "charge": -0.97, "hydrogen_bonds_accepted": 0, "angle_from_the_leaving_atom": 109}, {"atoms": "Si6–O7", "group": "O(Si)", "length_ang": 1.601, "bond_order": 0.77, "charge": -1.01, "hydrogen_bonds_accepted": 0, "angle_from_the_leaving_atom": 110}, {"atoms": "Si6–O9", "group": "O(Si)", "length_ang": 1.608, "bond_order": 0.75, "charge": -1.01, "hydrogen_bonds_accepted": 0, "angle_from_the_leaving_atom": 112}], "highest_filled_eV": -11.178, "lowest_empty_eV": 0.63}, "etchant_with_its_waters": {"molecules": "H₃PO₄ + 4 H₂O", "highest_filled_eV": -11.133}}, "mechanism": "associative: the centre takes a new group, and the bond breaks afterwards", "lowest_path_found": [{"point": "the reactants' complex", "molecules": "Si₄H₁₀PO₇⁻ + H₃PO₄ + H₃O⁺ + 3 H₂O", "free_energy_at_25_C_kJ_per_mol": {"ωB97M-V": -1.4, "PBE0-D3(BJ)": -17.0, "r²SCAN-D4": -16.9, "LC-ωPBE-D3(BJ)": -9.7, "ωB97M-V in C-PCM": 4.0}, "energy_without_thermal_terms_by_ωB97M-V_kJ_per_mol": -70.2, "centre": "Si6", "centre's_charge": 1.95, "centre's_neighbours": [{"atoms": "Si6–O11", "group": "O(Si), which leaves", "length_ang": 1.607, "bond_order": 0.76, "charge": -1.01, "hydrogen_bonds_accepted": 0}, {"atoms": "Si6–O5", "group": "O(P)", "length_ang": 1.629, "bond_order": 0.69, "charge": -0.98, "hydrogen_bonds_accepted": 0, "angle_from_the_leaving_atom": 111}, {"atoms": "Si6–O7", "group": "O(Si)", "length_ang": 1.61, "bond_order": 0.75, "charge": -1.01, "hydrogen_bonds_accepted": 0, "angle_from_the_leaving_atom": 110}, {"atoms": "Si6–O9", "group": "O(Si)", "length_ang": 1.624, "bond_order": 0.72, "charge": -1.0, "hydrogen_bonds_accepted": 1, "angle_from_the_leaving_atom": 110}]}, {"point": "saddle 1", "what": "Between the two ends of its descents, Si6–O19 forms.", "unstable_mode_per_cm": "80i", "that_mode_mostly_changes": ["Si6–O19"], "free_energy_at_25_C_kJ_per_mol": {"ωB97M-V": 35.7, "PBE0-D3(BJ)": 38.2, "r²SCAN-D4": 32.6, "LC-ωPBE-D3(BJ)": 36.9, "ωB97M-V in C-PCM": 39.2}, "energy_without_thermal_terms_by_ωB97M-V_kJ_per_mol": -41.8, "centre": "Si6", "centre's_charge": 1.89, "centre's_neighbours": [{"atoms": "Si6–O11", "group": "O(Si), which leaves", "length_ang": 1.619, "bond_order": 0.73, "charge": -1.0, "hydrogen_bonds_accepted": 0}, {"atoms": "Si6–O5", "group": "O(P)", "length_ang": 1.734, "bond_order": 0.55, "charge": -0.96, "hydrogen_bonds_accepted": 0, "angle_from_the_leaving_atom": 97}, {"atoms": "Si6–O7", "group": "O(Si)", "length_ang": 1.627, "bond_order": 0.72, "charge": -1.01, "hydrogen_bonds_accepted": 0, "angle_from_the_leaving_atom": 119}, {"atoms": "Si6–O9", "group": "O(Si)", "length_ang": 1.621, "bond_order": 0.73, "charge": -1.0, "hydrogen_bonds_accepted": 0, "angle_from_the_leaving_atom": 118}, {"atoms": "Si6–O19", "group": "OH₂", "length_ang": 2.205, "bond_order": 0.24, "charge": -0.71, "hydrogen_bonds_accepted": 0, "angle_from_the_leaving_atom": 82}]}, {"point": "intermediate 1", "what": "an adduct", "molecules": "Si₄H₁₃PO₈ + H₃PO₄ + 3 H₂O", "free_energy_at_25_C_kJ_per_mol": {"ωB97M-V": 35.0, "PBE0-D3(BJ)": 35.9, "r²SCAN-D4": 30.8, "LC-ωPBE-D3(BJ)": 34.1, "ωB97M-V in C-PCM": 39.9}, "energy_without_thermal_terms_by_ωB97M-V_kJ_per_mol": -44.4, "centre": "Si6", "centre's_charge": 1.88, "centre's_neighbours": [{"atoms": "Si6–O11", "group": "O(Si), which leaves", "length_ang": 1.625, "bond_order": 0.72, "charge": -1.01, "hydrogen_bonds_accepted": 0}, {"atoms": "Si6–O5", "group": "O(P)", "length_ang": 1.757, "bond_order": 0.52, "charge": -0.96, "hydrogen_bonds_accepted": 0, "angle_from_the_leaving_atom": 95}, {"atoms": "Si6–O7", "group": "O(Si)", "length_ang": 1.634, "bond_order": 0.71, "charge": -1.01, "hydrogen_bonds_accepted": 0, "angle_from_the_leaving_atom": 120}, {"atoms": "Si6–O9", "group": "O(Si)", "length_ang": 1.629, "bond_order": 0.72, "charge": -1.01, "hydrogen_bonds_accepted": 0, "angle_from_the_leaving_atom": 119}, {"atoms": "Si6–O19", "group": "OH₂", "length_ang": 2.064, "bond_order": 0.3, "charge": -0.7, "hydrogen_bonds_accepted": 0, "angle_from_the_leaving_atom": 84}]}, {"point": "saddle 2", "what": "Between the two ends of its descents, H33 moves from O18 to O7 and H35 moves from O13 to O14.", "unstable_mode_per_cm": "380i", "that_mode_mostly_changes": ["O13–H35", "O14–H35"], "free_energy_at_25_C_kJ_per_mol": {"ωB97M-V": 42.6, "PBE0-D3(BJ)": 34.1, "r²SCAN-D4": 25.1, "LC-ωPBE-D3(BJ)": 34.8, "ωB97M-V in C-PCM": 34.6}, "energy_without_thermal_terms_by_ωB97M-V_kJ_per_mol": -23.3, "centre": "Si6", "centre's_charge": 1.86, "centre's_neighbours": [{"atoms": "Si6–O11", "group": "O(Si), which leaves", "length_ang": 1.653, "bond_order": 0.69, "charge": -1.0, "hydrogen_bonds_accepted": 0}, {"atoms": "Si6–O5", "group": "O(P)", "length_ang": 1.821, "bond_order": 0.47, "charge": -0.96, "hydrogen_bonds_accepted": 0, "angle_from_the_leaving_atom": 88}, {"atoms": "Si6–O7", "group": "O(Si)", "length_ang": 1.784, "bond_order": 0.5, "charge": -0.96, "hydrogen_bonds_accepted": 1, "angle_from_the_leaving_atom": 90}, {"atoms": "Si6–O9", "group": "O(Si)", "length_ang": 1.648, "bond_order": 0.69, "charge": -1.01, "hydrogen_bonds_accepted": 0, "angle_from_the_leaving_atom": 124}, {"atoms": "Si6–O13", "group": "OH", "length_ang": 1.694, "bond_order": 0.64, "charge": -0.8, "hydrogen_bonds_accepted": 1, "angle_from_the_leaving_atom": 121}], "other_changing_bonds": [{"atoms": "O7–H33", "length_ang": 1.408, "bond_order": 0.24}, {"atoms": "O13–H35", "length_ang": 1.284, "bond_order": 0.33}, {"atoms": "O14–H35", "length_ang": 1.136, "bond_order": 0.49}, {"atoms": "O18–H33", "length_ang": 1.066, "bond_order": 0.58}]}, {"point": "intermediate 2", "what": "an adduct", "molecules": "Si₄H₁₃PO₈ + H₃PO₄ + 3 H₂O", "free_energy_at_25_C_kJ_per_mol": {"ωB97M-V": 31.6, "PBE0-D3(BJ)": 25.4, "r²SCAN-D4": 21.7, "LC-ωPBE-D3(BJ)": 25.6, "ωB97M-V in C-PCM": 24.9}, "energy_without_thermal_terms_by_ωB97M-V_kJ_per_mol": -36.6, "note": "It's the same molecule as intermediate 3, but for its conformer and any protons away from the centre, with a like group named as the one that leaves. So no saddle need be crossed between them.", "centre": "Si6", "centre's_charge": 1.88, "centre's_neighbours": [{"atoms": "Si6–O11", "group": "O(Si), which leaves", "length_ang": 1.645, "bond_order": 0.69, "charge": -1.01, "hydrogen_bonds_accepted": 0}, {"atoms": "Si6–O5", "group": "O(P)", "length_ang": 1.785, "bond_order": 0.51, "charge": -0.96, "hydrogen_bonds_accepted": 0, "angle_from_the_leaving_atom": 91}, {"atoms": "Si6–O7", "group": "OH(Si)", "length_ang": 1.897, "bond_order": 0.39, "charge": -0.84, "hydrogen_bonds_accepted": 0, "angle_from_the_leaving_atom": 84}, {"atoms": "Si6–O9", "group": "O(Si)", "length_ang": 1.633, "bond_order": 0.71, "charge": -1.01, "hydrogen_bonds_accepted": 0, "angle_from_the_leaving_atom": 121}, {"atoms": "Si6–O13", "group": "OH", "length_ang": 1.67, "bond_order": 0.7, "charge": -0.85, "hydrogen_bonds_accepted": 1, "angle_from_the_leaving_atom": 122}]}, {"point": "intermediate 3", "what": "an adduct", "molecules": "Si₄H₁₃PO₈ + H₃PO₄ + 3 H₂O", "energy_without_thermal_terms_by_ωB97M-V_kJ_per_mol": -33.0, "note": "It's the same molecule as intermediate 2, but for its conformer and any protons away from the centre, with a like group named as the one that leaves. So no saddle need be crossed between them.", "centre": "Si6", "centre's_charge": 1.88, "centre's_neighbours": [{"atoms": "Si6–O11", "group": "OH(Si), which leaves", "length_ang": 1.912, "bond_order": 0.39, "charge": -0.85, "hydrogen_bonds_accepted": 0}, {"atoms": "Si6–O5", "group": "O(P)", "length_ang": 1.783, "bond_order": 0.5, "charge": -0.95, "hydrogen_bonds_accepted": 0, "angle_from_the_leaving_atom": 177}, {"atoms": "Si6–O7", "group": "O(Si)", "length_ang": 1.639, "bond_order": 0.7, "charge": -1.0, "hydrogen_bonds_accepted": 0, "angle_from_the_leaving_atom": 86}, {"atoms": "Si6–O9", "group": "O(Si)", "length_ang": 1.628, "bond_order": 0.72, "charge": -1.01, "hydrogen_bonds_accepted": 0, "angle_from_the_leaving_atom": 91}, {"atoms": "Si6–O13", "group": "OH", "length_ang": 1.668, "bond_order": 0.7, "charge": -0.85, "hydrogen_bonds_accepted": 1, "angle_from_the_leaving_atom": 89}]}, {"point": "saddle 3", "what": "Between the two ends of its descents, Si6–O11 breaks.", "unstable_mode_per_cm": "86i", "that_mode_mostly_changes": ["Si6–O11"], "free_energy_at_25_C_kJ_per_mol": {"ωB97M-V": 33.0, "PBE0-D3(BJ)": 32.6, "r²SCAN-D4": 30.4, "LC-ωPBE-D3(BJ)": 30.9, "ωB97M-V in C-PCM": 34.3}, "energy_without_thermal_terms_by_ωB97M-V_kJ_per_mol": -34.9, "note": "By ωB97M-V, with the thermal terms, it lies under a neighbouring minimum, and so is no barrier from that side.", "centre": "Si6", "centre's_charge": 1.9, "centre's_neighbours": [{"atoms": "Si6–O11", "group": "OH(Si), which leaves", "length_ang": 2.254, "bond_order": 0.21, "charge": -0.86, "hydrogen_bonds_accepted": 0}, {"atoms": "Si6–O5", "group": "O(P)", "length_ang": 1.712, "bond_order": 0.57, "charge": -0.96, "hydrogen_bonds_accepted": 0, "angle_from_the_leaving_atom": 175}, {"atoms": "Si6–O7", "group": "O(Si)", "length_ang": 1.611, "bond_order": 0.75, "charge": -1.0, "hydrogen_bonds_accepted": 0, "angle_from_the_leaving_atom": 83}, {"atoms": "Si6–O9", "group": "O(Si)", "length_ang": 1.621, "bond_order": 0.72, "charge": -1.0, "hydrogen_bonds_accepted": 0, "angle_from_the_leaving_atom": 83}, {"atoms": "Si6–O13", "group": "OH", "length_ang": 1.65, "bond_order": 0.72, "charge": -0.84, "hydrogen_bonds_accepted": 1, "angle_from_the_leaving_atom": 81}], "other_imaginary_modes_counted_as_real_per_cm": ["28i"]}, {"point": "the products' complex", "molecules": "Si₃H₉PO₇ + H₃PO₄ + SiH₄O + 3 H₂O", "free_energy_at_25_C_kJ_per_mol": {"ωB97M-V": 10.6, "PBE0-D3(BJ)": -2.2, "r²SCAN-D4": -1.7, "LC-ωPBE-D3(BJ)": 5.0, "ωB97M-V in C-PCM": 11.5}, "energy_without_thermal_terms_by_ωB97M-V_kJ_per_mol": -52.1, "centre": "Si6", "centre's_charge": 1.95, "centre's_neighbours": [{"atoms": "Si6–O11", "group": "OH(Si), which leaves", "length_ang": 3.51, "bond_order": 0, "charge": -0.89, "hydrogen_bonds_accepted": 1}, {"atoms": "Si6–O5", "group": "O(P)", "length_ang": 1.647, "bond_order": 0.66, "charge": -0.96, "hydrogen_bonds_accepted": 0}, {"atoms": "Si6–O7", "group": "O(Si)", "length_ang": 1.606, "bond_order": 0.76, "charge": -1.01, "hydrogen_bonds_accepted": 0}, {"atoms": "Si6–O9", "group": "O(Si)", "length_ang": 1.597, "bond_order": 0.78, "charge": -1.0, "hydrogen_bonds_accepted": 0}, {"atoms": "Si6–O13", "group": "OH", "length_ang": 1.637, "bond_order": 0.73, "charge": -0.88, "hydrogen_bonds_accepted": 2}]}], "barrier": {"at_25_C_kJ_per_mol": {"ωB97M-V": 43.9, "PBE0-D3(BJ)": 55.2, "r²SCAN-D4": 49.6, "LC-ωPBE-D3(BJ)": 46.6, "ωB97M-V in C-PCM": 39.9}, "range_over_the_methods_kJ_per_mol": 15.3, "that_range_as_percent_of_ωB97M-V's_barrier": 35, "by_ωB97M-V_it_runs": "from the reactants' complex to saddle 2", "its_parts_by_ωB97M-V_kJ_per_mol": {"energy_in_a_vacuum": -9.3, "the_continuum": 56.2, "zero_point_energy": -10.4, "thermal_enthalpy": -4.2, "minus_T_times_entropy": 11.7}, "the_same_rise_by_the_structures'_B3LYP-D4_kJ_per_mol": 67.0}, "rates": [{"celsius": 25, "barrier_by_ωB97M-V_kJ_per_mol": 43.9, "log10_of_the_rate_per_second_with_1_mol_per_L_of_etchant": {"ωB97M-V": 5.1, "PBE0-D3(BJ)": 3.1, "r²SCAN-D4": 4.1, "LC-ωPBE-D3(BJ)": 4.6, "ωB97M-V in C-PCM": 5.8}, "log10_of_the_dilute_rate_constant_from_the_separate_reactants_by_ωB97M-V_L_per_mol_s": 5.3}, {"celsius": 80, "barrier_by_ωB97M-V_kJ_per_mol": 56.2, "log10_of_the_rate_per_second_with_1_mol_per_L_of_etchant": {"ωB97M-V": 4.6, "PBE0-D3(BJ)": 4.6, "r²SCAN-D4": 5.4, "LC-ωPBE-D3(BJ)": 5.5, "ωB97M-V in C-PCM": 5.1}}, {"celsius": 160, "barrier_by_ωB97M-V_kJ_per_mol": 76.0, "log10_of_the_rate_per_second_with_1_mol_per_L_of_etchant": {"ωB97M-V": 3.8, "PBE0-D3(BJ)": 4.5, "r²SCAN-D4": 5.2, "LC-ωPBE-D3(BJ)": 4.7, "ωB97M-V in C-PCM": 4.4}}], "another_path": {"mechanism": "associative: the centre takes a new group, and the bond breaks afterwards", "points": ["the reactants' complex", "saddle 1", "intermediate 1", {"point": "saddle 4", "what": "Between the two ends of its descents, H35 moves from O13 to O14.", "unstable_mode_per_cm": "535i", "that_mode_mostly_changes": ["O14–H35", "O13–H35"], "free_energy_at_25_C_kJ_per_mol": {"ωB97M-V": 44.9, "PBE0-D3(BJ)": 33.1, "r²SCAN-D4": 27.1, "LC-ωPBE-D3(BJ)": 37.8, "ωB97M-V in C-PCM": 47.0}, "energy_without_thermal_terms_by_ωB97M-V_kJ_per_mol": -27.2, "centre": "Si6", "centre's_charge": 1.87, "centre's_neighbours": [{"atoms": "Si6–O11", "group": "O(Si), which leaves", "length_ang": 1.65, "bond_order": 0.69, "charge": -1.0, "hydrogen_bonds_accepted": 0}, {"atoms": "Si6–O5", "group": "O(P)", "length_ang": 1.826, "bond_order": 0.47, "charge": -0.96, "hydrogen_bonds_accepted": 0, "angle_from_the_leaving_atom": 89}, {"atoms": "Si6–O7", "group": "O(Si)", "length_ang": 1.757, "bond_order": 0.54, "charge": -0.99, "hydrogen_bonds_accepted": 1, "angle_from_the_leaving_atom": 92}, {"atoms": "Si6–O9", "group": "O(Si)", "length_ang": 1.642, "bond_order": 0.7, "charge": -1.01, "hydrogen_bonds_accepted": 0, "angle_from_the_leaving_atom": 123}, {"atoms": "Si6–O13", "group": "OH₂", "length_ang": 1.717, "bond_order": 0.6, "charge": -0.76, "hydrogen_bonds_accepted": 0, "angle_from_the_leaving_atom": 120}], "other_changing_bonds": [{"atoms": "O13–H35", "length_ang": 1.17, "bond_order": 0.44}, {"atoms": "O14–H35", "length_ang": 1.243, "bond_order": 0.39}]}, {"point": "intermediate 4", "what": "an adduct", "molecules": "Si₄H₁₂PO₈⁻ + H₃PO₄ + H₃O⁺ + 2 H₂O", "free_energy_at_25_C_kJ_per_mol": {"ωB97M-V": 38.0, "PBE0-D3(BJ)": 29.6, "r²SCAN-D4": 25.1, "LC-ωPBE-D3(BJ)": 33.6, "ωB97M-V in C-PCM": 38.5}, "energy_without_thermal_terms_by_ωB97M-V_kJ_per_mol": -37.8, "centre": "Si6", "centre's_charge": 1.86, "centre's_neighbours": [{"atoms": "Si6–O11", "group": "O(Si), which leaves", "length_ang": 1.655, "bond_order": 0.68, "charge": -1.01, "hydrogen_bonds_accepted": 0}, {"atoms": "Si6–O5", "group": "O(P)", "length_ang": 1.852, "bond_order": 0.45, "charge": -0.96, "hydrogen_bonds_accepted": 0, "angle_from_the_leaving_atom": 88}, {"atoms": "Si6–O7", "group": "O(Si)", "length_ang": 1.777, "bond_order": 0.51, "charge": -0.98, "hydrogen_bonds_accepted": 1, "angle_from_the_leaving_atom": 90}, {"atoms": "Si6–O9", "group": "O(Si)", "length_ang": 1.646, "bond_order": 0.69, "charge": -1.01, "hydrogen_bonds_accepted": 0, "angle_from_the_leaving_atom": 121}, {"atoms": "Si6–O13", "group": "OH", "length_ang": 1.678, "bond_order": 0.68, "charge": -0.85, "hydrogen_bonds_accepted": 1, "angle_from_the_leaving_atom": 121}]}, {"point": "saddle 5", "what": "Between the two ends of its descents, H41 moves from O20 to O11.", "unstable_mode_per_cm": "519i", "that_mode_mostly_changes": ["O20–H41", "O11–H41"], "free_energy_at_25_C_kJ_per_mol": {"ωB97M-V": 36.0, "PBE0-D3(BJ)": 28.0, "r²SCAN-D4": 24.3, "LC-ωPBE-D3(BJ)": 27.3, "ωB97M-V in C-PCM": 36.9}, "energy_without_thermal_terms_by_ωB97M-V_kJ_per_mol": -28.7, "note": "By ωB97M-V, with the thermal terms, it lies under a neighbouring minimum, and so is no barrier from that side.", "centre": "Si6", "centre's_charge": 1.87, "centre's_neighbours": [{"atoms": "Si6–O11", "group": "OH(Si), which leaves", "length_ang": 1.851, "bond_order": 0.44, "charge": -0.9, "hydrogen_bonds_accepted": 0}, {"atoms": "Si6–O5", "group": "O(P)", "length_ang": 1.809, "bond_order": 0.47, "charge": -0.96, "hydrogen_bonds_accepted": 0, "angle_from_the_leaving_atom": 177}, {"atoms": "Si6–O7", "group": "O(Si)", "length_ang": 1.644, "bond_order": 0.69, "charge": -1.0, "hydrogen_bonds_accepted": 0, "angle_from_the_leaving_atom": 88}, {"atoms": "Si6–O9", "group": "O(Si)", "length_ang": 1.634, "bond_order": 0.71, "charge": -1.01, "hydrogen_bonds_accepted": 0, "angle_from_the_leaving_atom": 92}, {"atoms": "Si6–O13", "group": "OH", "length_ang": 1.676, "bond_order": 0.68, "charge": -0.85, "hydrogen_bonds_accepted": 1, "angle_from_the_leaving_atom": 90}], "other_changing_bonds": [{"atoms": "O11–H41", "length_ang": 1.189, "bond_order": 0.43}, {"atoms": "O20–H41", "length_ang": 1.229, "bond_order": 0.4}]}, "intermediate 3", "saddle 3", "the products' complex"], "barrier_at_25_C_kJ_per_mol": {"ωB97M-V": 46.3, "PBE0-D3(BJ)": 55.2, "r²SCAN-D4": 49.6, "LC-ωPBE-D3(BJ)": 47.5, "ωB97M-V in C-PCM": 47.0}}, "net_reaction": {"about": "That bond's reaction with the neutral reagent, between separate molecules in the continuum with no explicit water, each at 1 mol/L but for water, which is pure. Against eight measured equilibria, ωB97M-V's net reactions are 28 kJ/mol (109%) too favourable for the four in which HF replaces a borate's OH, and 6 (47%) off on average for the rest.", "smiles": "O + O=P(O)(O)O[Si](O[SiH3])(O[SiH3])O[SiH3] >> O=P(O)(O)O[Si](O)(O[SiH3])O[SiH3] + O[SiH3]", "free_energy_at_25_C_kJ_per_mol": {"ωB97M-V": 1.2, "PBE0-D3(BJ)": 1.9, "r²SCAN-D4": 0.5, "LC-ωPBE-D3(BJ)": 4.0, "CCSD(T)": 3.5, "ωB97M-V in C-PCM": 1.4}, "energy_without_thermal_terms_by_ωB97M-V_kJ_per_mol": 19.6}, "other_saddles_or_held_points": {"about": "These are the structures' own B3LYP-D4 energies, with no thermal terms, above the reactants' complex. None is on the paths above.", "list": [{"between": ["intermediate 1", "an adduct"], "is_a_saddle": true, "energy_kJ_per_mol": 72.3, "changing_bonds_ang": ["O–H 1.16", "O–H 1.27"]}, {"between": ["the products' complex", "intermediate 1"], "is_a_saddle": true, "energy_kJ_per_mol": 77.3, "changing_bonds_ang": ["O–H 1.41", "Si–O 2.25", "O–H 1.43", "O–H 1.06", "O–H 1.05"]}, {"between": ["the products' complex", "an adduct"], "is_a_saddle": true, "energy_kJ_per_mol": 85.8, "changing_bonds_ang": ["Si–O 2.43", "O–H 1.38", "O–H 1.09"]}]}, "starts_in_the_search": 9612, "series": ["Si(OSiH₃)₂R–OSiH₃, in which what changes is the group R on the centre", "Si(OPO(OH)₂)(OSiH₃)₂–OSiH₃ with each etchant"], "structures_ang": {"the separate cluster": ["O 1.586 0.119 -1.741", "P 0.294 0.840 -2.313", "O -0.358 -0.110 -3.392", "O 0.498 2.179 -2.879", "O -0.641 0.775 -1.058", "Si -0.446 0.424 0.556", "O -1.804 0.864 1.280", "Si -3.263 0.453 1.939", "O -0.187 -1.156 0.706", "Si 0.298 -2.589 0.040", "O 0.787 1.284 1.123", "Si 2.431 1.414 1.262", "H -0.530 -1.027 -3.108", "H 2.381 0.144 -2.303", "H -3.384 1.135 3.246", "H -4.337 0.903 1.026", "H -3.325 -1.017 2.117", "H -0.095 -2.618 -1.389", "H 1.767 -2.717 0.167", "H -0.378 -3.677 0.780", "H 2.941 2.296 0.190", "H 2.716 2.009 2.587", "H 3.048 0.072 1.163"], "the reactants' complex": ["O 0.824 -2.635 0.304", "P -0.229 -1.797 0.969", "O -1.653 -2.037 0.488", "O -0.107 -1.954 2.525", "O 0.033 -0.252 0.699", "Si 1.211 0.811 0.329", "O 2.322 0.826 1.493", "Si 2.790 0.465 3.035", "O 0.444 2.239 0.234", "Si 0.360 3.582 -0.746", "O 1.890 0.460 -1.085", "Si 3.163 -0.222 -1.889", "O -2.159 1.021 -2.007", "O -1.817 -2.712 -2.022", "P -0.587 -2.241 -2.879", "O -0.747 -2.988 -4.262", "O 0.709 -2.835 -2.234", "O -0.539 -0.779 -3.127", "O -1.910 1.798 1.896", "O -1.221 -0.040 3.857", "O -3.005 0.134 0.198", "H -2.688 0.491 -0.731", "H -0.562 -1.219 3.070", "H 4.008 1.252 3.327", "H 1.710 0.826 3.983", "H 3.082 -0.983 3.132", "H 0.556 3.182 -2.156", "H 1.412 4.540 -0.338", "H -0.980 4.174 -0.547", "H 2.759 -0.416 -3.296", "H 3.518 -1.516 -1.264", "H 4.320 0.700 -1.816", "H -1.567 0.346 -2.438", "H -2.867 1.196 -2.645", "H -1.794 -2.462 -1.036", "H -0.765 -3.961 -4.220", "H 0.785 -2.761 -1.208", "H -1.122 2.120 1.414", "H -2.415 2.588 2.144", "H -1.459 0.659 3.202", "H -0.543 0.365 4.420", "H -2.645 0.786 0.882", "H -2.511 -0.750 0.348"], "saddle 1": ["O 0.370 4.259 1.508", "P 0.536 2.874 1.030", "O 2.045 2.560 0.554", "O 0.213 1.832 2.157", "O -0.302 2.529 -0.219", "Si -0.819 1.151 -1.135", "O -1.627 1.994 -2.268", "Si -1.950 3.584 -2.586", "O -1.684 0.408 0.018", "Si -2.813 0.610 1.195", "O 0.652 0.573 -1.485", "Si 1.639 0.166 -2.738", "O -0.495 -2.643 -0.871", "O 3.121 0.054 0.839", "P 2.097 -1.102 1.107", "O 1.908 -1.874 -0.241", "O 0.801 -0.629 1.690", "O 2.914 -2.040 2.054", "O -1.459 -0.566 -2.362", "O -0.884 -2.793 1.808", "O 1.443 -4.094 2.637", "H 2.715 3.086 1.028", "H 0.455 0.860 1.979", "H -0.692 4.334 -2.809", "H -2.774 3.615 -3.815", "H -2.704 4.193 -1.465", "H -4.089 0.015 0.732", "H -3.017 2.050 1.477", "H -2.361 -0.088 2.418", "H 1.448 -1.246 -3.135", "H 1.334 1.041 -3.898", "H 3.036 0.385 -2.308", "H -0.478 -3.517 -1.292", "H -0.843 -2.788 0.045", "H 2.715 0.938 0.642", "H 0.967 -2.151 -0.505", "H -0.436 -1.920 1.897", "H -1.217 -1.387 -1.865", "H -2.421 -0.601 -2.477", "H 0.537 -3.757 2.432", "H -1.705 -2.732 2.320", "H 1.430 -4.308 3.583", "H 2.395 -2.880 2.323"], "intermediate 1": ["O 0.397 4.240 1.435", "P 0.532 2.840 0.986", "O 2.038 2.458 0.555", "O 0.269 1.823 2.144", "O -0.376 2.511 -0.220", "Si -0.872 1.098 -1.140", "O -1.681 1.970 -2.261", "Si -1.974 3.573 -2.533", "O -1.723 0.394 0.059", "Si -2.795 0.656 1.275", "O 0.636 0.577 -1.446", "Si 1.717 0.267 -2.642", "O -0.416 -2.601 -0.907", "O 3.156 0.034 1.027", "P 2.110 -1.120 1.195", "O 1.972 -1.826 -0.196", "O 0.792 -0.655 1.736", "O 2.869 -2.109 2.138", "O -1.438 -0.527 -2.279", "O -0.914 -2.799 1.739", "O 1.358 -4.171 2.573", "H 2.370 2.919 -0.235", "H 0.475 0.839 1.977", "H -0.706 4.312 -2.732", "H -2.790 3.650 -3.766", "H -2.728 4.167 -1.404", "H -4.111 0.103 0.872", "H -2.940 2.106 1.546", "H -2.325 -0.042 2.491", "H 1.593 -1.128 -3.124", "H 1.466 1.191 -3.777", "H 3.079 0.497 -2.114", "H -0.392 -3.464 -1.350", "H -0.790 -2.765 -0.003", "H 2.767 0.923 0.805", "H 1.043 -2.110 -0.489", "H -0.462 -1.933 1.873", "H -1.151 -1.363 -1.820", "H -2.398 -0.602 -2.405", "H 0.464 -3.809 2.361", "H -1.764 -2.741 2.202", "H 1.316 -4.430 3.507", "H 2.330 -2.954 2.347"], "saddle 2": ["O 2.616 1.222 0.196", "P 2.350 0.627 -1.155", "O 3.672 0.090 -1.857", "O 1.764 1.682 -2.155", "O 1.496 -0.644 -1.136", "Si -0.158 -1.090 -0.520", "O -1.750 -1.619 0.088", "Si -2.628 -2.937 -0.403", "O -0.678 0.462 -0.710", "Si -1.916 1.389 -1.255", "O -0.243 -2.236 -1.708", "Si 0.696 -2.708 -2.980", "O 0.498 -1.452 0.999", "O -0.595 -0.619 2.990", "P -1.746 0.375 2.866", "O -2.567 0.432 4.202", "O -1.280 1.837 2.729", "O -2.700 -0.025 1.720", "O 2.952 -0.947 1.821", "O 0.849 3.823 -1.027", "O 0.769 2.637 1.507", "H 4.363 0.764 -1.980", "H 1.367 2.523 -1.736", "H -3.095 -2.807 -1.802", "H -1.867 -4.197 -0.239", "H -3.814 -2.974 0.489", "H -3.167 0.602 -1.367", "H -1.569 1.925 -2.594", "H -2.118 2.517 -0.319", "H 0.926 -1.590 -3.925", "H -0.060 -3.778 -3.673", "H 1.995 -3.254 -2.521", "H -2.336 -0.741 1.019", "H 1.474 -1.326 1.191", "H -0.102 -1.047 2.060", "H -3.062 -0.377 4.426", "H -0.416 2.082 2.199", "H 3.674 -1.492 1.473", "H 3.014 -0.092 1.333", "H 0.026 4.205 -1.370", "H 0.662 3.559 -0.098", "H 1.272 3.178 2.137", "H 1.434 2.021 1.089"], "intermediate 2": ["O 3.079 0.817 0.375", "P 3.102 0.633 -1.111", "O 4.435 -0.027 -1.659", "O 2.982 1.972 -1.908", "O 2.038 -0.376 -1.584", "Si 0.432 -0.813 -0.939", "O -1.246 -1.435 -0.310", "Si -2.073 -2.800 -0.870", "O -0.221 0.634 -1.323", "Si -1.518 1.590 -1.622", "O 0.342 -2.095 -1.967", "Si 1.281 -2.772 -3.146", "O 0.978 -0.980 0.630", "O -0.304 -0.560 2.847", "P -1.484 0.454 2.614", "O -2.362 0.415 3.899", "O -0.913 1.906 2.645", "O -2.237 0.126 1.359", "O -4.032 -1.542 4.090", "O 1.644 3.879 -0.845", "O 1.327 2.532 1.534", "H 5.241 0.498 -1.516", "H 2.412 2.723 -1.498", "H -2.425 -2.647 -2.295", "H -1.276 -4.017 -0.627", "H -3.304 -2.826 -0.047", "H -2.769 0.797 -1.673", "H -1.310 2.248 -2.934", "H -1.618 2.628 -0.572", "H 1.505 -1.817 -4.255", "H 0.528 -3.944 -3.649", "H 2.580 -3.220 -2.594", "H -1.704 -0.823 0.399", "H 1.829 -0.518 0.793", "H 0.201 -0.792 2.000", "H -3.015 -0.367 3.963", "H -0.026 2.083 2.171", "H -3.575 -2.383 4.256", "H -4.503 -1.678 3.252", "H 0.824 4.127 -1.300", "H 1.374 3.515 0.031", "H 1.834 3.008 2.212", "H 1.948 1.846 1.173"], "intermediate 3": ["O 1.751 -1.410 -1.129", "P 0.444 -1.594 -1.820", "O 0.585 -1.605 -3.398", "O -0.123 -3.007 -1.381", "O -0.621 -0.515 -1.623", "Si -1.476 0.174 -0.218", "O -2.955 -0.169 -0.836", "Si -3.610 -0.881 -2.175", "O -0.763 -0.853 0.824", "Si -0.732 -1.590 2.289", "O -2.432 0.999 1.218", "Si -4.110 0.963 1.423", "O -0.735 1.638 -0.517", "O 1.571 1.771 2.382", "P 2.345 1.244 1.227", "O 2.294 -0.326 1.157", "O 3.842 1.670 1.337", "O 1.877 1.785 -0.178", "O 5.467 0.625 -0.332", "O -1.000 2.277 2.800", "O 3.871 -0.145 -2.357", "H 1.252 -2.223 -3.745", "H -0.996 -3.241 -1.744", "H -3.067 -2.250 -2.348", "H -5.071 -0.944 -1.949", "H -3.320 -0.072 -3.382", "H -0.280 -0.652 3.341", "H -2.090 -2.083 2.629", "H 0.202 -2.734 2.203", "H -4.330 1.655 2.714", "H -4.783 1.699 0.335", "H -4.577 -0.434 1.509", "H -1.072 2.403 -0.025", "H 4.917 0.296 -1.096", "H -1.113 3.230 2.655", "H 2.055 -0.742 0.268", "H 4.499 1.234 0.673", "H 0.891 1.731 -0.356", "H 5.888 -0.164 0.043", "H -0.037 2.086 2.611", "H -1.841 1.548 1.911", "H 3.105 -0.626 -1.967", "H 4.275 -0.770 -2.977"], "saddle 3": ["O 1.884 -1.681 -1.107", "P 0.621 -1.485 -1.869", "O 0.914 -1.267 -3.382", "O -0.257 -2.795 -1.693", "O -0.257 -0.282 -1.432", "Si -0.894 0.313 0.041", "O -0.503 -0.939 0.977", "Si -0.570 -1.680 2.444", "O -2.462 0.461 -0.344", "Si -3.473 0.016 -1.576", "O -1.574 1.224 1.987", "Si -3.153 1.615 2.359", "O 0.000 1.699 -0.001", "O 3.073 1.558 2.336", "P 3.181 0.801 1.065", "O 2.425 -0.570 1.191", "O 4.671 0.517 0.664", "O 2.605 1.538 -0.205", "O -1.031 -0.487 -4.871", "O 0.502 2.007 3.376", "O 4.588 -1.042 -1.437", "H 0.129 -0.964 -3.966", "H -1.150 -2.761 -2.082", "H -1.983 -1.862 2.849", "H 0.074 -3.004 2.284", "H 0.146 -0.900 3.476", "H -3.174 0.818 -2.786", "H -3.291 -1.423 -1.879", "H -4.855 0.276 -1.118", "H -3.169 2.128 3.750", "H -3.659 2.657 1.438", "H -3.987 0.398 2.258", "H -0.219 2.389 0.643", "H -1.718 -1.169 -4.950", "H 1.386 1.824 2.976", "H 2.202 -1.035 0.326", "H 4.737 -0.072 -0.165", "H 1.610 1.661 -0.188", "H -1.484 0.274 -4.472", "H 0.527 1.575 4.243", "H -0.806 1.521 2.576", "H 3.634 -1.284 -1.473", "H 4.762 -0.567 -2.265"], "the products' complex": ["O 2.025 -2.356 -0.623", "P 1.048 -2.270 -1.746", "O 1.468 -1.361 -2.921", "O 0.817 -3.663 -2.447", "O -0.367 -1.799 -1.261", "Si -1.219 -0.767 -0.302", "O -2.754 -0.807 -0.775", "Si -3.889 -0.429 -1.919", "O -1.119 -1.227 1.224", "Si -0.775 -1.150 2.836", "O -1.644 2.473 0.980", "Si -3.218 2.337 1.491", "O -0.556 0.705 -0.568", "O 2.556 1.709 2.073", "P 2.732 0.729 0.973", "O 2.111 -0.661 1.369", "O 4.244 0.542 0.623", "O 2.074 1.141 -0.402", "O 0.296 0.845 -3.273", "O 0.278 3.061 2.648", "O 4.620 -1.442 -0.985", "H 0.970 -0.457 -3.081", "H 0.761 -4.426 -1.844", "H -3.557 0.879 -2.528", "H -3.894 -1.486 -2.957", "H -5.202 -0.367 -1.243", "H -0.260 0.191 3.183", "H -2.036 -1.404 3.570", "H 0.212 -2.200 3.167", "H -3.649 3.569 2.193", "H -4.029 2.124 0.272", "H -3.372 1.174 2.402", "H -0.957 1.463 -0.033", "H -0.436 0.778 -3.908", "H 1.098 2.547 2.435", "H 2.081 -1.343 0.630", "H 4.448 -0.229 -0.019", "H 1.087 1.013 -0.454", "H -0.123 1.043 -2.409", "H 0.043 2.795 3.550", "H -0.916 2.696 1.648", "H 5.262 -2.084 -0.643", "H 3.744 -1.889 -0.926"], "saddle 4": ["O 1.681 2.298 -0.758", "P 2.080 1.154 -1.633", "O 3.506 0.584 -1.264", "O 2.229 1.606 -3.146", "O 1.126 -0.038 -1.687", "Si -0.482 -0.577 -1.007", "O -1.955 -1.193 -0.274", "Si -2.882 -2.468 -0.765", "O -1.047 0.964 -1.066", "Si -2.352 1.922 -1.312", "O -0.622 -1.623 -2.275", "Si 0.232 -1.984 -3.639", "O 0.364 -1.064 0.405", "O -0.460 -0.504 2.600", "P -1.555 0.569 2.708", "O -2.156 0.543 4.177", "O -1.102 1.974 2.456", "O -2.752 0.151 1.773", "O 1.281 2.429 1.743", "O 3.002 -0.971 0.798", "O 2.176 0.327 3.011", "H 3.469 -0.007 -0.452", "H 2.673 2.462 -3.277", "H -3.505 -2.229 -2.088", "H -2.112 -3.735 -0.800", "H -3.962 -2.598 0.246", "H -3.618 1.159 -1.200", "H -2.266 2.511 -2.672", "H -2.338 3.012 -0.310", "H 0.374 -0.797 -4.515", "H -0.550 -3.020 -4.354", "H 1.570 -2.529 -3.310", "H -2.484 -0.402 0.960", "H 1.362 -1.042 0.446", "H -0.061 -0.837 1.471", "H -2.523 -0.314 4.457", "H 0.283 2.276 1.974", "H 1.763 1.681 2.218", "H 1.430 2.330 0.729", "H 2.913 -0.553 1.691", "H 3.448 -1.822 0.926", "H 1.273 -0.052 3.111", "H 2.549 0.407 3.903"], "intermediate 4": ["O 1.695 2.291 -0.849", "P 2.081 1.103 -1.674", "O 3.508 0.549 -1.284", "O 2.232 1.497 -3.205", "O 1.118 -0.077 -1.681", "Si -0.484 -0.635 -0.938", "O -1.991 -1.255 -0.227", "Si -2.961 -2.448 -0.830", "O -1.033 0.917 -0.943", "Si -2.317 1.883 -1.248", "O -0.690 -1.609 -2.259", "Si 0.087 -1.887 -3.685", "O 0.356 -1.174 0.411", "O -0.354 -0.525 2.764", "P -1.555 0.489 2.756", "O -2.065 0.559 4.247", "O -1.179 1.864 2.324", "O -2.710 -0.153 1.931", "O 1.200 2.461 1.616", "O 3.085 -0.941 0.818", "O 2.296 0.515 2.977", "H 3.476 -0.024 -0.455", "H 2.717 2.323 -3.373", "H -3.570 -2.075 -2.129", "H -2.246 -3.739 -0.969", "H -4.052 -2.620 0.164", "H -3.552 1.385 -0.596", "H -2.551 1.959 -2.712", "H -2.003 3.237 -0.734", "H 0.183 -0.652 -4.499", "H -0.734 -2.881 -4.417", "H 1.440 -2.451 -3.469", "H -2.442 -0.609 1.035", "H 1.338 -1.103 0.416", "H -0.068 -0.847 1.825", "H -2.388 -0.277 4.627", "H 0.223 2.244 1.832", "H 1.736 1.773 2.125", "H 1.383 2.346 0.602", "H 2.974 -0.462 1.675", "H 3.598 -1.741 1.005", "H 2.769 0.698 3.804", "H 1.449 0.090 3.225"], "saddle 5": ["O 1.575 -1.791 -0.864", "P 0.268 -1.880 -1.571", "O 0.576 -2.180 -3.096", "O -0.513 -3.128 -0.981", "O -0.644 -0.653 -1.558", "Si -1.430 0.348 -0.273", "O -2.912 0.142 -0.956", "Si -3.578 -0.595 -2.273", "O -0.897 -0.665 0.894", "Si -1.059 -1.237 2.421", "O -2.238 1.453 0.972", "Si -3.885 1.763 1.076", "O -0.436 1.613 -0.742", "O 1.728 1.800 2.205", "P 2.467 1.024 1.170", "O 2.194 -0.517 1.294", "O 4.001 1.256 1.326", "O 2.140 1.438 -0.313", "O 5.520 -0.148 -0.170", "O -0.723 2.587 2.476", "O 3.920 -1.088 -2.119", "H -0.195 -2.175 -3.692", "H -1.429 -3.245 -1.291", "H -3.267 -2.046 -2.270", "H -5.042 -0.401 -2.174", "H -3.075 0.018 -3.525", "H -0.499 -0.286 3.407", "H -2.494 -1.461 2.726", "H -0.332 -2.524 2.505", "H -4.019 2.645 2.260", "H -4.375 2.473 -0.123", "H -4.642 0.515 1.303", "H -0.663 2.479 -0.369", "H 6.193 0.406 -0.596", "H 0.226 2.255 2.341", "H 1.926 -1.008 0.449", "H 4.618 0.695 0.719", "H 1.160 1.493 -0.538", "H 4.961 -0.508 -0.912", "H -0.955 2.381 3.396", "H -1.504 2.002 1.729", "H 4.265 -1.884 -2.552", "H 3.068 -1.366 -1.709"]}, "run_times": ["search by a learned potential (OrbMol-v2) plus a model of solvation (43 atoms): 943 s on 32 vCPUs (AMD EPYC).", "convergence of saddles, with the descents to their ends, by B3LYP-D4 in C-PCM water, in PySCF, 9 runs (43 atoms): 1,387 to 3,440 s each on 32 vCPUs (AMD EPYC, Intel Xeon).", "relaxation of the lowest candidates by B3LYP-D4 in C-PCM water, in PySCF, 9 runs (43 atoms): 237 to 2,200 s each on 32 vCPUs (AMD EPYC, Intel Xeon).", "vibrations by B3LYP-D4 in C-PCM water, in PySCF, 36 runs (43 atoms): 1,366 to 2,765 s each on 32 vCPUs (AMD EPYC, Intel Xeon).", "def2-TZVPD single points in PySCF, in four functionals in SMD water, and in ωB97M-V also in C-PCM and a vacuum, 18 runs (43 atoms): 1,168 to 1,940 s each on 16 vCPUs (AMD EPYC, Intel Xeon).", "search by a learned potential (OrbMol-v2) plus a model of solvation, 4 runs (20 to 23 atoms): 298 to 636 s each on 16 vCPUs (AMD EPYC, Intel Xeon).", "relaxation of the lowest candidates by B3LYP-D4 in C-PCM water, in PySCF, 4 runs (20 to 23 atoms): 146 to 603 s each on 8 vCPUs (AMD EPYC).", "vibrations by B3LYP-D4 in C-PCM water, in PySCF, 4 runs (20 to 23 atoms): 343 to 815 s each on 16 vCPUs (AMD EPYC, Intel Xeon).", "def2-TZVPD single points in PySCF, in four functionals in SMD water, and in ωB97M-V also in C-PCM and a vacuum, 6 runs (3 to 23 atoms): 18 to 795 s each on 4 vCPUs (AMD EPYC, Intel Xeon).", "search by a learned potential (OrbMol-v2) plus a model of solvation, 2 runs (3 to 6 atoms): 10 to 18 s each on 4 vCPUs (AMD EPYC).", "relaxation of the lowest candidates by B3LYP-D4 in C-PCM water, in PySCF, 2 runs (3 to 6 atoms): 17 s each on 4 vCPUs (AMD EPYC).", "vibrations by B3LYP-D4 in C-PCM water, in PySCF, 2 runs (3 to 6 atoms): 7 to 21 s each on 4 vCPUs (AMD EPYC)."]}